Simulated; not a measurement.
{"formula": "CaY2Zn2", "space_group": "P4/mbm", "property": "Bader charges", "method": {"name": "r²SCAN, with Bader's analysis of the density", "program": "our DFT code", "known_error": "In our tests on over 100 crystals, our DFT code's and VASP's mean charges of an element differed by 0.01 e in the median, and by about 0.3 e at most, in perchlorates, where our DFT code's match a calculation with all the electrons."}, "notes": ["A Bader charge is not an oxidation state: in a salt it's usually smaller, and in an alloy it also counts how the atoms share the space.", "Our own script averages the atoms' charges, and gives any maximum of the density on a bond between two like atoms of a non-metal or metalloid to those atoms.", "Electrons between the atoms, as in an electride, count as an atom's unless the density has a maximum there."], "caution": "The crystal's structure or ground state is in some doubt; see the notes after the results.", "values": {"mean_charges_e": {"Ca": 1.17, "Y": 1.29, "Zn": -1.88}, "mean_basin_volumes_Å3": {"Ca": 17.1, "Y": 21.9, "Zn": 34.7}}, "structure": {"cell": {"a": 8.229, "c": 3.846}, "sites": [["Ca", "2a", 0, 0, 0], ["Y", "4h", 0.1635, 0.6635, 0.5], ["Zn", "4g", 0.3718, 0.8718, 0]], "relaxed_in": "r²SCAN", "starting_structure": "a calculated one from the Alexandria database"}, "ground_state": {"method": "r²SCAN", "program": "our DFT code", "energy_above_hull_meV_per_atom": 79, "magnetic_order": "antiferromagnetic"}, "notes_on_the_results": {"notes": ["The remaining notes are on the crystal's structure and ground state.", "DFT often gives a metal weak moments that the real one lacks, so this one's may not be real.", "In its magnetic order, a distortion strains the crystal by up to 0.3%, which is averaged out in the structure that is given."]}, "run_times": {"this_property": ["Our DFT code, r²SCAN single point with Bader charges, 2 runs (10 atoms, 350 k-points, spin-polarised): 2.1 to 7.3 min each on 16 vCPUs (Intel Xeon)."]}}